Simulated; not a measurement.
{"formula": "C10Cl8", "space_group": "P2_1/c", "property": "point defect", "of": {"defect": "F on Cl's site", "site": ["Cl", "4e", 0.2454, 0.5694, 0.2563]}, "method": {"name": "HSE06 supercell at one k-point, with the atoms held where r²SCAN+rVV10 left them after a search in PBEsol, and corrected for its size", "program": "VASP 6.6.1, with our DFT code for the band gap and the permittivities, and pydefect 0.10.1 for the correction"}, "notes": ["VASP then ran HSE06 on one of the defect's structures and on the perfect cell, with the atoms held. Those are the states that were stable in r²SCAN or might become so, and the hybrid hasn't tested any other charge. The valence-band top is the perfect cell's highest level, moved by r²SCAN's step from its k-point to the true top, and the gap of 2.9 eV is HSE06's by our DFT code.", "An electron that might trap itself beside it wasn't sought. Only the nearest neighbours are listed, so longer bonds may be left out.", "The remaining notes are on the crystal's structure and ground state.", "In a crystal of molecules, the gap in r²SCAN+rVV10 was typically 35 to 45% narrower than by G₀W₀ in our tests."], "caution": "Some of these results are doubtful; see the notes after them.", "structure": {"cell": {"a": 9.655, "b": 7.086, "c": 19.317, "beta": 111.02}, "sites": [["C", "4e", 0.0334, 0.1245, 0.2373], ["C", "4e", 0.0578, 0.1752, 0.1162], ["C", "4e", 0.0946, 0.6797, 0.4181], ["C", "4e", 0.1075, 0.1294, 0.316], ["C", "4e", 0.1248, 0.1243, 0.1924], ["C", "4e", 0.1238, 0.6185, 0.3006], ["C", "4e", 0.1855, 0.6376, 0.3769], ["C", "4e", 0.2596, 0.1053, 0.3477], ["C", "4e", 0.277, 0.0723, 0.2267], ["C", "4e", 0.3433, 0.0636, 0.3029], ["Cl", "4e", 0.0176, 0.1822, 0.3759], ["Cl", "4e", 0.1608, 0.2435, 0.5662], ["Cl", "4e", 0.1757, 0.7356, 0.5099], ["Cl", "4e", 0.2454, 0.5694, 0.2563], ["Cl", "4e", 0.3487, 0.1178, 0.4417], ["Cl", "4e", 0.3726, 0.6151, 0.4226], ["Cl", "4e", 0.3777, -0.0074, 0.1754], ["Cl", "4e", 0.4748, 0.4986, 0.156]], "relaxed_in": "r²SCAN+rVV10", "starting_structure": "a measured one from the Crystallography Open Database"}, "values": {"host_band_gap_eV": 2.91, "stable_charges": [0], "transition_levels": []}, "ground_state": {"method": "r²SCAN+rVV10", "program": "our DFT code", "energy_above_hull_meV_per_atom": 128, "magnetic_order": "none"}, "notes_on_the_results": {"notes": ["Charges from +2 to −2 were calculated, in a supercell of 144 atoms whose images lie 12.0 Å apart. There, at one mean-value k-point, away from Γ, VASP relaxed 16 defect structures with PBEsol, and then, with r²SCAN+rVV10, the best at each charge that the defect held. A relaxation stops, often at its first step in the second functional, once it is predicted to gain under 4 meV more in the first or 8 meV in the second, and that gain is counted. One that runs out of steps may have up to 50 meV left. The size correction (after Kumagai and Oba) uses a static permittivity of 2.4 to 4.3 by axis. Of three sites it is on the one that is lowest at a charge of 0, by 0.02 and 0.14 eV in PBEsol. Its other charges were started only there, and on another site its levels may differ. Of the eight sites that Cl has, only three were calculated.", "The defect is neutral at every Fermi level, with no level found in the gap. No positive state was found to be stable in the gap. No negative state was found to be stable in the gap.", "Counting from the valence-band top, the study from r²SCAN+rVV10's energies, in the same gap, has no level in the gap.", "At a charge of 0, it has 1 C at 1.35 Å, where Cl had 1 C at 1.72 Å, and lies 0.4 Å off the site.", "HSE06 often makes so wide a gap too narrow, by a few tenths of an eV or, in the widest, by over 2 eV, so levels may lie further from one edge or both than is given, and one just inside the true gap may be missed."], "on_the_method": {"known_error": "This sort of defect wasn't checked systematically, but donors' levels deeper than 0.1 eV were 0.3 eV from measured ones on average, and anion vacancies' 0.5 eV."}}, "run_times": {"this_property": ["Our DFT code, r²SCAN single point, 2 runs (72 atoms): 8 s (8 k-points) and 27 s (36 k-points) on 16 vCPUs (Intel Xeon).", "Our DFT code, r²SCAN single point with band energies, 4 runs (72 atoms): from 30 s (18 k-points, bands at 4 k-points) to 74 s (8 k-points, bands at 38 k-points) on 16 vCPUs, summing to 3.6 min.", "Our DFT code, HSE06 single point with band energies (72 atoms, 4 k-points, bands at 3 k-points): 4.3 min on 32 vCPUs (Intel Xeon).", "Our DFT code, r²SCAN DFPT Γ-point phonons, permittivity and Born charges with their ground state (72 atoms, 12 k-points, further k-points of its own for the field's response): 8.0 min on 16 vCPUs (Intel Xeon).", "pydefect, finite-size charge corrections, 11 runs: 2 to 3 s each on 4 vCPUs (AMD EPYC), summing to 28 s.", "Its runs, timed or not, include those on the perfect crystal, and the semilocal search for the defect's structures."]}}